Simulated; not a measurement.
{"formula": "LaIr2Ga9", "space_group": "P6/mmm", "property": "relaxed structure and formation energy", "method": {"name": "r²SCAN", "program": "dft", "known_error": "On alloys and other crystals with few anions or none in our tests, it missed measured formation enthalpies by 0.05 eV per atom and volumes by 1.5% on average. Its competing phases and elements may have used any of our builds. Put on one zero, their energies agreed within 0.13 meV per atom in nine of ten, but about one magnetic run in fifty ended in another state."}, "notes": ["A learned potential took the relaxation's first steps, and DFT finished it. No distortion of lower symmetry was looked for, except any that an order of spins or orbitals brings, so the crystal may be unstable against one.", "The values with spin–orbit coupling rest on a further run, with no atom moved and the spins started along c. All the others leave it out.", "The hull is built from a list of measured and predicted phases of these elements, in the same method. Most of those were relaxed by a learned potential and then loosely by DFT, which in a few left the potential's cell as it was.", "In our tests the cohesive energies of 22 transition metals missed by 0.4 eV per atom on average, and a compound carries its elements' errors in proportion.", "The states at the Fermi level are averaged over about 0.1 eV.", "A label such as Ga1 counts that element's sites, in the structure's order.", "The formation energy is relative to double hcp La, fcc Ir and α-Ga.", "Our list of phases has no other structure of this formula, so none was compared."], "caution": "Some of these results are doubtful; see the notes after them.", "structure": {"cell": {"a": 8.121, "c": 3.875}, "sites": [["La", "1a", 0, 0, 0], ["Ir", "2c", "1/3", "2/3", 0], ["Ga", "3f", 0.5, 0, 0], ["Ga", "6m", 0.2011, 0.4022, 0.5]], "relaxed_in": "r²SCAN", "before_relaxation": {"source": "a calculated one from the Alexandria database", "space_group": "P6/mmm", "cell": {"a": 8.242, "c": 3.855}, "sites": [["La", "1a", 0, 0, 0], ["Ir", "2c", "1/3", "2/3", 0], ["Ga", "3f", 0.5, 0, 0], ["Ga", "6m", 0.1998, 0.3996, 0.5]]}}, "values": {"formation_energy_eV_per_atom": -0.424, "energy_above_hull_meV_per_atom": 100, "cohesive_energy_eV_per_atom": 4.07, "band_gap_eV": 0.0, "states_at_fermi_level_per_eV_per_atom": 0.23, "unenhanced_sommerfeld_coefficient_mJ_per_K2_per_mol_of_atoms": 0.54, "density_g_per_cm3": 8.63, "volume_Å3_per_atom": 18.44, "magnetic_order": "ferromagnetic", "kind_of_order_is_decided_in_this_method": false, "net_moment_μB_per_formula_unit": 0.18, "formation_energy_with_spin_orbit_eV_per_atom": -0.419, "band_gap_with_spin_orbit_eV": 0.0, "states_at_fermi_level_with_spin_orbit_per_eV_per_atom": 0.21, "dimensions_of_bonding": 3, "is_polar": false, "nearest_neighbours_Å": {"Ir–Ga": 2.34, "La–Ga": 3.43}, "neighbours": {"La": "12 Ga at 3.43 Å and 2 La at 3.88 Å", "Ir": "9 Ga (3 at 2.34 and 6 at 2.69 Å) [tricapped trigonal prism]", "Ga1": "2 Ir at 2.34 Å (180° apart) and 8 Ga at 2.89 Å", "Ga2": "2 Ir at 2.69 Å, 8 Ga (2 at 2.83, 4 at 2.89 and 2 at 3.22 Å) and 2 La at 3.43 Å"}, "shortest_distances_of_other_pairs_Å": {"Ir–Ir": 3.88}, "lowest_mixture_of_other_formulas": [{"formula": "La2IrGa10", "space_group": "I4/mmm", "share_of_atoms": 0.542, "formation_energy_eV_per_atom": -0.597, "structure_is_by_analogy": true}, {"formula": "Ir4Ga9", "space_group": "I4_1/acd", "share_of_atoms": 0.331, "formation_energy_eV_per_atom": -0.486, "structure_is_by_analogy": true}, {"formula": "Ir2Ga9", "space_group": "Pc", "share_of_atoms": 0.127, "formation_energy_eV_per_atom": -0.312, "structure_is_from": "the Materials Project"}], "energy_above_that_mixture_meV_per_atom": 100}, "notes_on_the_results": {"notes": ["The magnetic order is undecided, since the lowest states are too close to rank with confidence. DFT often gives a metal weak moments that the real one lacks, so this one's may not be real."]}, "run_times": {"relaxation_and_ground_state": ["The learned potential PET-MAD, first guess at the structure, which DFT may not use (12 atoms): 18 s on 4 vCPUs (AMD EPYC).", "r²SCAN single point, 8 runs (12 atoms): from 8 s (225 k-points, light settings) to 53 s (360 k-points, spin-polarised, light settings) on 4 vCPUs (Intel Xeon), summing to 3.4 min.", "r²SCAN single point, 4 runs (spin-polarised): from 20 s (12 atoms, 468 k-points) to 2.9 min (24 atoms, 162 k-points, light settings) on 16 vCPUs (Intel Xeon), summing to 4.1 min.", "r²SCAN relaxation, 2 runs (12 atoms, 250 k-points, spin-polarised): 17 s (5 steps) and 23 s (4 steps) on 16 vCPUs (Intel Xeon).", "r²SCAN single point with band energies (12 atoms, 468 k-points, bands at 108 k-points, spin-polarised): 46 s on 16 vCPUs (Intel Xeon).", "r²SCAN single point with density of states (12 atoms, 128 k-points, 1,024-point k-mesh for the density of states, spin-polarised): 12 s on 16 vCPUs (Intel Xeon).", "r²SCAN+SOC single point with density of states (12 atoms, 128 k-points, 1,024-point k-mesh for the density of states): 48 s on 16 vCPUs (Intel Xeon).", "Together these used 2.0 vCPU-hours."]}}